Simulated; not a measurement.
{"film": "amorphous In–Ga–Zn oxide (In:Ga:Zn = 3:1:1)", "defect": "none", "method": "Plane-wave PAW DFT in VASP 6.6.1, with the potentials In_d, Ga_d_GW, Zn, O and H, at 450 eV, in a periodic amorphous cell of about 72 metal atoms, made self-consistent at the one k-point (¼, ¼, ¼). Each run begins with a rough one in PBEsol, which in a charged cell gives a BRMIX warning, as it starts from neutral atoms. Every run is a single point at a structure that r²SCAN relaxed in our DFT code, in a cell that a learned potential had quenched. r²SCAN and LAK are meta-GGAs, and HSE06 is a screened hybrid. A shift is a core electron's binding energy, as XPS sees it, less its element's mean in the perfect cell. An initial-state shift has no hole, and is that of the depth of r²SCAN's 1s level, for the metals too. A shift with the hole comes from the cost in total energy of taking an electron from one atom's O 1s, In 3d, Ga 2p or Zn 2p shell and out of the cell, while the valence electrons relax, without spin, and the atoms and the other core electrons are held. That cost less the 1s level's depth is set against its mean over eight O, or two atoms of that metal, drawn at random from the perfect cell, and the difference is added to the initial-state shift. So a cell's drawn atoms of one element have the same mean shift in every method, and the methods' agreement on the metals is partly by construction. The crystals were relaxed in r²SCAN in VASP, and then run likewise. In, Ga and Zn count as bonded to O within 2.65, 2.35 and 2.5 Å, and to H within 2.45, 2.2 and 2.25, and H to O within 1.3.", "film's_making": "The film is modelled by 8 cubic, periodic and stoichiometric cells of 168 atoms, with no surface and no hydrogen of their own. A learned potential cooled each from a melt, at 10 K/ps from 1,900 to 700 K, at no pressure. r²SCAN relaxed the cells to zero pressure, though a cube keeps a shear stress of about 1 GPa, and aged them: it put a vacancy (neutral, and +2) or a proton at each O, or a hydride beside each metal atom, relaxed, undid that and relaxed again, and kept any form that was over 0.04 eV lower with no O–O or metal–metal bond. A wider search can still find lower ones. A sputtered or ALD film isn't made so, and its structure may differ.", "known_errors": "An initial-state shift can have the wrong sign beside a defect: in our first 450 or so defects, r²SCAN's hole added 0.4 to 1.0 eV at a hydroxyl, and took 0.3 to 1.0 eV from a metal with trapped electrons, 0.2 ± 0.1 from a hydride's metal and 0.1 ± 0.2 from an O beside a vacancy. Beside a charged defect that was alone, with no free carriers, the shifts would be roughly 0.2 eV higher for each positive charge and lower for each negative one, which can be 100% of them, and that isn't added. The few drawn atoms leave the zero of the shifts with a hole unsure by about 0.04 eV, or 8% of a shift of 0.5 eV. In five defects' cells, a cutoff of 600 eV or four k-points moved r²SCAN's shifts by at most 0.01 eV, or 2% of their mean size. Between gases, such shifts were within about 5% of those of PySCF with all electrons, though each metal had only two or three gases. No larger cell was tried, and no second code has repeated a film.", "lab_check": "Against hydroxyls' measured O 1s shifts in eight crystalline hydroxides and oxyhydroxides, r²SCAN's were 14% (0.16 eV) off on average, mostly too small, which passes our bar of 25%. LAK's and HSE06's were 12% off. In amorphous InGaZnO₄, ZnGa₂O₄ and ZnAl₂O₄, seven separations of O 1s from a metal's line, less the same in that metal's own oxide, were 92% (0.23 eV) off in r²SCAN, which misses that bar, though the sources themselves scatter by 0.1 to 0.3 eV. The shifts of metal–metal bonds in GaSe and InSe had the right sign and were 33% too small, but are too few for a test. No shift at a vacancy or a hydride was checked.", "series": "XPS shifts: perfect cells of amorphous In–Ga–Zn oxide (In:Ga:Zn = 3:1:1)", "cell": {"name": "cell 8", "atoms": "In42 Ga14 Zn14 O98", "side_Å": 12.97, "film's_density_g/cm³": 6.27}, "atoms": [{"line": "In 3d of atom 2", "neighbours": "O at 2.10, 2.17, 2.18, 2.18 and 2.26 Å; nearest metal In at 3.27 Å", "initial-state_shift_in_r²SCAN_eV": 0.5, "shift_with_the_hole_eV": {"r²SCAN": 0.43, "LAK": 0.45, "HSE06": 0.43}}, {"line": "In 3d of atom 26", "neighbours": "O at 2.05, 2.07, 2.08, 2.13 and 2.24 Å; nearest metal Ga at 3.09 Å", "initial-state_shift_in_r²SCAN_eV": -0.11, "shift_with_the_hole_eV": {"r²SCAN": -0.04, "LAK": -0.06, "HSE06": -0.05}}, {"line": "Ga 2p of atom 46", "neighbours": "O at 1.86, 1.87, 1.90 and 1.99 Å; nearest metal Zn at 3.14 Å", "initial-state_shift_in_r²SCAN_eV": 0.02, "shift_with_the_hole_eV": {"r²SCAN": -0.01, "LAK": 0.02, "HSE06": 0.0}}, {"line": "Ga 2p of atom 52", "neighbours": "O at 1.81, 1.83, 1.86 and 1.88 Å; nearest metal Zn at 3.01 Å", "initial-state_shift_in_r²SCAN_eV": -0.38, "shift_with_the_hole_eV": {"r²SCAN": -0.36, "LAK": -0.38, "HSE06": -0.36}}, {"line": "Zn 2p of atom 56", "neighbours": "O at 1.89, 1.93 and 1.96 Å; nearest metal Ga at 3.12 Å", "initial-state_shift_in_r²SCAN_eV": 0.82, "shift_with_the_hole_eV": {"r²SCAN": 0.78, "LAK": 0.8, "HSE06": 0.79}}, {"line": "Zn 2p of atom 57", "neighbours": "O at 1.88, 1.91, 2.03 and 2.13 Å; nearest metal Ga at 3.01 Å", "initial-state_shift_in_r²SCAN_eV": 0.17, "shift_with_the_hole_eV": {"r²SCAN": 0.21, "LAK": 0.19, "HSE06": 0.2}}, {"line": "O 1s of atom 79", "neighbours_(and_how_many_O_each_metal_has)": "Zn at 1.98 Å (5 O), Zn at 2.08 Å (6 O), In at 2.14 Å (5 O), In at 2.18 Å (5 O)", "initial-state_shift_in_r²SCAN_eV": -0.25, "shift_with_the_hole_eV": {"r²SCAN": -0.31, "LAK": -0.33, "HSE06": -0.33}}, {"line": "O 1s of atom 95", "neighbours_(and_how_many_O_each_metal_has)": "Zn at 2.01 Å (5 O), Zn at 2.07 Å (4 O), In at 2.11 Å (5 O), Zn at 2.13 Å (5 O)", "initial-state_shift_in_r²SCAN_eV": -0.31, "shift_with_the_hole_eV": {"r²SCAN": -0.41, "LAK": -0.44, "HSE06": -0.45}}, {"line": "O 1s of atom 99", "neighbours_(and_how_many_O_each_metal_has)": "Zn at 1.91 Å (4 O), Zn at 2.04 Å (5 O), In at 2.11 Å (5 O), In at 2.24 Å (6 O)", "initial-state_shift_in_r²SCAN_eV": -0.31, "shift_with_the_hole_eV": {"r²SCAN": -0.32, "LAK": -0.35, "HSE06": -0.35}}, {"line": "O 1s of atom 101", "neighbours_(and_how_many_O_each_metal_has)": "Ga at 1.84 Å (4 O), In at 2.17 Å (6 O), In at 2.19 Å (6 O)", "initial-state_shift_in_r²SCAN_eV": 0.14, "shift_with_the_hole_eV": {"r²SCAN": 0.25, "LAK": 0.3, "HSE06": 0.26}}, {"line": "O 1s of atom 116", "neighbours_(and_how_many_O_each_metal_has)": "In at 2.03 Å (6 O), In at 2.05 Å (6 O), In at 2.10 Å (6 O)", "initial-state_shift_in_r²SCAN_eV": -0.67, "shift_with_the_hole_eV": {"r²SCAN": -0.6, "LAK": -0.61, "HSE06": -0.61}}, {"line": "O 1s of atom 137", "neighbours_(and_how_many_O_each_metal_has)": "Ga at 1.85 Å (4 O), In at 2.08 Å (6 O), In at 2.14 Å (5 O), In at 2.59 Å (5 O)", "initial-state_shift_in_r²SCAN_eV": 0.52, "shift_with_the_hole_eV": {"r²SCAN": 0.66, "LAK": 0.68, "HSE06": 0.69}}, {"line": "O 1s of atom 147", "neighbours_(and_how_many_O_each_metal_has)": "Ga at 1.92 Å (5 O), In at 2.08 Å (4 O), Zn at 2.09 Å (5 O), In at 2.22 Å (6 O)", "initial-state_shift_in_r²SCAN_eV": 0.53, "shift_with_the_hole_eV": {"r²SCAN": 0.61, "LAK": 0.61, "HSE06": 0.64}}, {"line": "O 1s of atom 158", "neighbours_(and_how_many_O_each_metal_has)": "In at 2.11 Å (5 O), In at 2.16 Å (5 O), In at 2.26 Å (5 O), In at 2.52 Å (6 O)", "initial-state_shift_in_r²SCAN_eV": 0.21, "shift_with_the_hole_eV": {"r²SCAN": -0.02, "LAK": 0.0, "HSE06": 0.01}}], "initial-state_shifts_of_all_its_atoms_in_r²SCAN_eV": {"In": {"atoms": 42, "standard_deviation": 0.25, "least": -0.63, "most": 0.68, "mean_by_neighbours,_where_three_or_more_have_them": {"the 21 with 5 O": 0.06, "the 19 with 6 O": -0.07}}, "Ga": {"atoms": 14, "standard_deviation": 0.21, "least": -0.38, "most": 0.4, "mean_by_neighbours,_where_three_or_more_have_them": {"the 8 with 4 O": 0.05, "the 5 with 5 O": -0.01}}, "Zn": {"atoms": 14, "standard_deviation": 0.32, "least": -0.49, "most": 0.82, "mean_by_neighbours,_where_three_or_more_have_them": {"the 9 with 4 O": 0.01, "the 3 with 5 O": -0.27}}, "O": {"atoms": 98, "standard_deviation": 0.39, "least": -0.98, "most": 0.95, "mean_by_neighbours,_where_three_or_more_have_them": {"the 6 with In2Ga": 0.08, "the 5 with In2Ga2": 0.5, "the 9 with In2GaZn": 0.05, "the 5 with In2Zn": -0.19, "the 8 with In2Zn2": -0.12, "the 15 with In3": -0.3, "the 8 with In3Ga": 0.28, "the 9 with In3Zn": 0.23, "the 10 with In4": 0.2, "the 7 with InGa2": -0.06, "the 8 with InGaZn": -0.18}}}, "mean_binding_energy_of_O_1s_less_a_metal_line's,_less_the_same_in_its_crystalline_oxide_eV": {"In 3d, against In₂O₃": {"r²SCAN": -0.01, "LAK": -0.02, "HSE06": -0.06}, "Ga 2p, against β-Ga₂O₃": {"r²SCAN": -0.43, "LAK": -0.42, "HSE06": -0.43}, "Zn 2p, against ZnO": {"r²SCAN": -0.39, "LAK": -0.38, "HSE06": -0.37}}, "mean_seconds_for_one_hole_on_16_vCPUs,_with_the_last_two_starting_from_r²SCAN's_orbitals": {"the start in PBEsol": 257, "r²SCAN": 435, "LAK": 592, "HSE06": 2803}, "run_times": ["r²SCAN ground state, with core levels and field gradients, in VASP (168 atoms): 690 s on 16 vCPUs (AMD EPYC).", "single points with a core hole in r²SCAN, then LAK, then HSE06, in VASP, 14 runs (168 atoms): 2,455 to 5,753 s each on 16 vCPUs (AMD EPYC, Intel Xeon).", "LAK ground state, with core levels and field gradients, in VASP (168 atoms): 721 s on 16 vCPUs (Intel Xeon).", "HSE06 ground state, with core levels and field gradients, in VASP (168 atoms): 3,246 s on 16 vCPUs (AMD EPYC)."]}